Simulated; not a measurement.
{"material": "Rh(111) on Pb-ended PbTiO₃(100) (tetragonal perovskite structure)", "family": "metal films on oxides and halides", "design": {"metal": "Rh(111)", "substrate": "PbTiO3(100):Pb"}, "interface": "Rh(111) on Pb-ended PbTiO₃(100) (tetragonal perovskite structure)", "metal_structure": "fcc", "model": "A clean film on a clean face, at 0 K. It is strained to a common cell with at least six of its atoms to a layer, and never to a smaller one or a multiple of that, even where the two lattices match, so it usually meets the face at many different sites. The work of adhesion is the work to part them, or twice the metal's surface energy if that is less. The contact angle follows from it by the Young–Dupré equation.", "method": "r²SCAN+rVV10 with PAW at 450 eV, in the DFT code. The learned potential PET-MAD searched for the face's reconstruction and the film's placing, and DFT relaxed the lowest that it found, with the ceramic's lower half held and the film's outer layers rigid. There is no dipole correction. Each material's crystal and surface energy, and an insulator's band edges, were calculated once beforehand, and aren't among this design's timed runs.", "check_against_measurements": {"summary": "The work of adhesion was compared with published wetting, mostly read at second hand (Harding 1970, Ogino 1973, Li 1992, Gladkikh 2015, and others). Nearly all is of liquid drops, whose works were divided by 0.78, the median ratio of the liquids' measured tensions to the calculated surface energies. On 46 pairs, changes were 0.73 J/m² off, against 0.84 for predicting none, but changes of substrate alone were no better than predicting none, and Fe, Co and Ni on silica came out about 1 J/m² too low. So the least change is supported only for a change of metal. A single contact angle, fitted to all pairs, does better, at 0.60. Pairs that reacted in the laboratory were left out, though some are allowed here, such as Ti on MgO. The angle was not scored, and the height and the barrier are unchecked. Three pairs that were found later, on Y₂O₃ and BaTiO₃, were missed by 0.4 to 0.6 J/m², and leave those figures nearly as they are. Only 16 of the listed crystals were compared, so the rest are unchecked, as are films of Sb, Bi and compounds.", "properties": {"work of adhesion": {"bar": "missed, with an error in a change of 0.73 J/m² where at most 0.45 was allowed, and 73% of signs right where 80% were needed", "least_change_taken_as_resolved": "0.8 J/m²"}}, "failed": {"a work of adhesion's change between two substrates": "an error in a change of 0.68 J/m², against a bar of 0.45 and 0.60 for predicting no change"}}, "known_limit": "The work to part is the strained film's, while the metal's surface energy is the unstrained one. The contact angle, the cap on the work of adhesion and any interface energy therefore mix the two, and may be biased where the strain changes the film's area by over 5%, as it does in this cell. The size of that bias wasn't calculated.", "warnings": ["This face's ending names its highest atoms, or an ionic crystal's highest cation, which needn't make up its whole outer plane.", "There is no Hubbard U, and no spin unless the metal is a magnet, so electrons that pass to the oxide's cations are poorly described.", "There is no spin–orbit coupling, which weakens the bonds of metallic bismuth, and lowers the conduction edge of a compound of lead or bismuth."], "work_of_adhesion_J_per_m2": 1.16, "work_to_part_J_per_m2": 1.16, "work_to_part_before_sides_relax_J_per_m2": 1.46, "work_to_part_by_PET_MAD_J_per_m2": 0.7, "contact_angle_degrees": 124, "metal_surface_energy_J_per_m2": 2.67, "ceramic_surface_energy_mean_of_both_faces_J_per_m2": 1.07, "first_layer_above_highest_ceramic_atom_angstrom": 2.29, "first_layer_to_nearest_ceramic_atom": {"Rh–Ti": {"least_angstrom": 4.05, "mean_angstrom": 4.53}, "Rh–O": {"least_angstrom": 2.2, "mean_angstrom": 2.87}, "Rh–Pb": {"least_angstrom": 2.62, "mean_angstrom": 2.96}}, "in_the_top_angstrom_of_a_cell_of_the_bare_face": "1 Pb and 1 O", "area_angstrom2": 98.0, "film_principal_strains": [0.049, 0.0021], "angle_as_laid_between_film_shortest_in_plane_bond_and_face_shortest_repeat_degrees": 31.1, "k_mesh": [3, 2, 1], "electron_barrier_with_HSE06_edges_eV": 1.52, "ceramic_HSE06_gap_on_its_mesh_eV": 2.93, "barrier_range_over_the_middle_atoms_eV": 0.25, "barrier_definition": "The bulk's HSE06 conduction edge, lined up on the electrostatic potential at the slab's middle atoms, less the slab's r²SCAN+rVV10 Fermi level. The range is the span of those atoms' line-ups. That span is between single sites of a thin, relaxed slab, and isn't the mean's error. In 173 test designs the innermost atoms alone moved the mean by at most about 0.25 eV.", "bulk_HSE06_and_r2SCAN_edges_seconds_on_16_CPUs": 9, "crystals": ["PbTiO₃ is indexed in P4mm, with a = 3.874 Å, c = 4.215 Å, as DFT relaxed it. It started from the Crystallography Open Database's entry 2107521, which PET-MAD relaxed first."], "structure_relaxed_by_PET_MAD": {"cell_angstrom": [[0.0, 8.43, 0.0], [-11.623, -4.215, 0.0], [0.0, 0.0, 29.608]], "elements": ["Ti", "Ti", "Ti", "Ti", "Ti", "Ti", "O", "O", "O", "O", "O", "O", "O", "O", "O", "O", "O", "O", "Pb", "Pb", "Pb", "Pb", "Pb", "Pb", "O", "O", "O", "O", "O", "O", "Ti", "Ti", "Ti", "Ti", "Ti", "Ti", "O", "O", "O", "O", "O", "O", "O", "O", "O", "O", "O", "O", "Pb", "Pb", "Pb", "Pb", "Pb", "Pb", "O", "O", "O", "O", "O", "O", "Ti", "Ti", "Ti", "Ti", "Ti", "Ti", "O", "O", "O", "O", "O", "O", "O", "O", "O", "O", "O", "O", "Pb", "Pb", "Pb", "Pb", "Pb", "Pb", "O", "O", "O", "O", "O", "O", "Rh", "Rh", "Rh", "Rh", "Rh", "Rh", "Rh", "Rh", "Rh", "Rh", "Rh", "Rh", "Rh", "Rh", "Rh", "Rh", "Rh", "Rh", "Rh", "Rh", "Rh", "Rh", "Rh", "Rh", "Rh", "Rh", "Rh", "Rh", "Rh", "Rh", "Rh", "Rh", "Rh", "Rh", "Rh", "Rh", "Rh", "Rh", "Rh", "Rh", "Rh", "Rh", "Rh", "Rh", "Rh", "Rh", "Rh", "Rh", "Rh", "Rh", "Rh", "Rh", "Rh", "Rh", "Rh", "Rh", "Rh", "Rh", "Rh", "Rh"], "positions_angstrom": [[-5.812, 1.942, 5.698], [-5.812, 6.157, 5.698], [-1.937, 1.942, 5.698], [-1.937, 6.157, 5.698], [-9.686, -2.273, 5.698], [-9.686, 1.942, 5.698], [-5.812, 3.693, 5.649], [-5.812, -0.522, 5.649], [-1.938, 3.693, 5.649], [-1.938, -0.522, 5.649], [-9.686, -0.522, 5.649], [-9.686, 3.693, 5.649], [-7.749, 1.622, 5.5], [-7.749, -2.593, 5.5], [-3.875, 1.622, 5.5], [-3.875, 5.837, 5.5], [-0.0, 1.622, 5.5], [-0.0, 5.837, 5.5], [-7.749, -0.057, 7.38], [-7.749, 4.158, 7.38], [-3.874, -0.057, 7.38], [-3.874, 4.158, 7.38], [0.0, 8.373, 7.38], [0.0, 4.158, 7.38], [-5.812, 1.634, 7.504], [-5.812, 5.849, 7.504], [-1.938, 1.634, 7.504], [-1.938, 5.849, 7.504], [-9.686, -2.581, 7.504], [-9.686, 1.634, 7.504], [-5.812, 1.966, 9.474], [-5.812, 6.181, 9.474], [-1.937, 1.966, 9.474], [-1.937, 6.181, 9.474], [-9.686, -2.249, 9.474], [-9.686, 1.966, 9.474], [-5.812, 3.73, 9.474], [-5.812, -0.485, 9.474], [-1.937, 3.73, 9.474], [-1.937, -0.485, 9.474], [-9.686, -0.485, 9.474], [-9.686, 3.73, 9.474], [-7.749, 1.606, 9.474], [-7.749, -2.609, 9.474], [-3.874, 1.606, 9.474], [-3.874, 5.821, 9.474], [0.0, 1.606, 9.474], [0.0, 5.821, 9.474], [-7.76, 0.036, 11.363], [-7.745, 4.243, 11.357], [-3.872, 0.039, 11.357], [-3.863, 4.247, 11.371], [0.002, 0.048, 11.364], [0.005, 4.27, 11.382], [-5.802, 1.585, 11.356], [-5.803, 5.792, 11.355], [-1.913, 1.651, 11.418], [-1.893, 5.814, 11.405], [-9.722, -2.563, 11.412], [-9.739, 1.592, 11.393], [-5.828, 1.958, 13.361], [-5.806, 6.192, 13.346], [-1.953, 1.928, 13.456], [-1.946, 6.218, 13.442], [-9.658, -2.27, 13.433], [-9.654, 1.99, 13.448], [-5.805, 3.748, 13.305], [-5.802, -0.452, 13.29], [-1.9, 3.729, 13.558], [-1.92, -0.439, 13.329], [-9.73, -0.476, 13.531], [-9.706, 3.77, 13.316], [-7.766, 1.627, 13.23], [-7.75, -2.57, 13.276], [-3.873, 1.63, 13.327], [-3.854, 5.83, 13.28], [-11.618, -2.607, 13.45], [-11.619, 1.621, 13.486], [-7.738, -0.034, 15.219], [-7.661, 4.166, 15.135], [-3.948, -0.041, 15.137], [-3.901, 4.234, 15.196], [0.051, -0.062, 15.107], [-0.02, 4.165, 15.21], [-5.904, 1.602, 15.196], [-5.8, 5.842, 15.177], [-2.023, 1.48, 15.341], [-2.087, 6.055, 15.346], [-9.566, -2.733, 15.328], [-9.482, 1.859, 15.338], [-4.604, -0.262, 17.745], [-4.56, 2.536, 17.674], [-6.835, 1.227, 17.645], [-9.263, -0.254, 17.696], [-11.542, -1.65, 17.697], [-2.21, 1.261, 17.471], [-4.593, 5.428, 17.706], [-6.889, 3.955, 17.736], [-9.241, 2.446, 17.455], [-11.546, 1.186, 17.727], [-2.238, 3.958, 17.691], [-6.874, -1.664, 17.649], [-9.248, -2.964, 17.496], [-11.585, 3.937, 17.742], [-2.23, 6.652, 17.438], [-2.918, -0.262, 19.705], [-2.982, 2.518, 19.765], [-5.295, 1.16, 19.831], [-7.612, -0.24, 19.757], [-9.959, -1.682, 19.799], [-12.288, -3.061, 19.804], [-3.0, 5.399, 19.774], [-5.298, 3.96, 19.812], [-7.667, 2.54, 19.782], [-9.957, 1.17, 19.809], [-12.28, -0.251, 19.826], [-5.324, -1.647, 19.845], [-7.673, 5.382, 19.774], [-9.913, 3.947, 19.723], [-12.303, 2.559, 19.827], [-1.404, -0.248, 21.921], [-1.404, 2.562, 21.921], [-3.729, 1.156, 21.921], [-6.053, -0.248, 21.921], [-8.378, -1.654, 21.921], [-10.703, -3.058, 21.921], [-1.404, 5.372, 21.921], [-3.729, 3.966, 21.921], [-6.053, 2.562, 21.921], [-8.378, 1.156, 21.921], [-10.703, -0.248, 21.921], [-3.729, 6.776, 21.921], [-6.053, 5.372, 21.921], [-8.378, 3.966, 21.921], [-10.703, 2.562, 21.921], [-4.504, -0.248, 24.108], [-4.504, 2.562, 24.108], [-6.828, 1.157, 24.108], [-9.153, -0.248, 24.108], [-11.478, -1.653, 24.108], [-2.179, 1.157, 24.108], [-4.504, 5.372, 24.108], [-6.828, 3.966, 24.108], [-9.153, 2.562, 24.108], [-11.478, 1.157, 24.108], [-2.179, 3.966, 24.108], [-6.828, -1.653, 24.108], [-9.153, -3.058, 24.108], [-11.478, 3.966, 24.108], [-2.179, 6.776, 24.108]]}, "structure_relaxed_by_DFT": {"cell_angstrom": [[0.0, 8.43, 0.0], [-11.623, -4.215, 0.0], [0.0, 0.0, 29.608]], "elements": ["Ti", "Ti", "Ti", "Ti", "Ti", "Ti", "O", "O", "O", "O", "O", "O", "O", "O", "O", "O", "O", "O", "Pb", "Pb", "Pb", "Pb", "Pb", "Pb", "O", "O", "O", "O", "O", "O", "Ti", "Ti", "Ti", "Ti", "Ti", "Ti", "O", "O", "O", "O", "O", "O", "O", "O", "O", "O", "O", "O", "Pb", "Pb", "Pb", "Pb", "Pb", "Pb", "O", "O", "O", "O", "O", "O", "Ti", "Ti", "Ti", "Ti", "Ti", "Ti", "O", "O", "O", "O", "O", "O", "O", "O", "O", "O", "O", "O", "Pb", "Pb", "Pb", "Pb", "Pb", "Pb", "O", "O", "O", "O", "O", "O", "Rh", "Rh", "Rh", "Rh", "Rh", "Rh", "Rh", "Rh", "Rh", "Rh", "Rh", "Rh", "Rh", "Rh", "Rh", "Rh", "Rh", "Rh", "Rh", "Rh", "Rh", "Rh", "Rh", "Rh", "Rh", "Rh", "Rh", "Rh", "Rh", "Rh", "Rh", "Rh", "Rh", "Rh", "Rh", "Rh", "Rh", "Rh", "Rh", "Rh", "Rh", "Rh", "Rh", "Rh", "Rh", "Rh", "Rh", "Rh", "Rh", "Rh", "Rh", "Rh", "Rh", "Rh", "Rh", "Rh", "Rh", "Rh", "Rh", "Rh"], "positions_angstrom": [[-5.812, 1.942, 5.698], [-5.812, 6.157, 5.698], [-1.937, 1.942, 5.698], [-1.937, 6.157, 5.698], [-9.686, -2.273, 5.698], [-9.686, 1.942, 5.698], [-5.812, 3.693, 5.649], [-5.812, -0.522, 5.649], [-1.938, 3.693, 5.649], [-1.938, -0.522, 5.649], [-9.686, -0.522, 5.649], [-9.686, 3.693, 5.649], [-7.749, 1.622, 5.5], [-7.749, -2.593, 5.5], [-3.875, 1.622, 5.5], [-3.875, 5.837, 5.5], [-0.0, 1.622, 5.5], [-0.0, 5.837, 5.5], [-7.749, -0.057, 7.38], [-7.749, 4.158, 7.38], [-3.874, -0.057, 7.38], [-3.874, 4.158, 7.38], [0.0, 8.373, 7.38], [0.0, 4.158, 7.38], [-5.812, 1.634, 7.504], [-5.812, 5.849, 7.504], [-1.938, 1.634, 7.504], [-1.938, 5.849, 7.504], [-9.686, -2.581, 7.504], [-9.686, 1.634, 7.504], [-5.812, 1.966, 9.474], [-5.812, 6.181, 9.474], [-1.937, 1.966, 9.474], [-1.937, 6.181, 9.474], [-9.686, -2.249, 9.474], [-9.686, 1.966, 9.474], [-5.812, 3.73, 9.474], [-5.812, -0.485, 9.474], [-1.937, 3.73, 9.474], [-1.937, -0.485, 9.474], [-9.686, -0.485, 9.474], [-9.686, 3.73, 9.474], [-7.749, 1.606, 9.474], [-7.749, -2.609, 9.474], [-3.874, 1.606, 9.474], [-3.874, 5.821, 9.474], [0.0, 1.606, 9.474], [0.0, 5.821, 9.474], [-7.764, 0.031, 11.345], [-7.742, 4.236, 11.34], [-3.891, 0.028, 11.335], [-3.877, 4.242, 11.354], [0.006, 0.03, 11.336], [0.005, 4.262, 11.366], [-5.798, 1.6, 11.359], [-5.807, 5.799, 11.353], [-1.924, 1.655, 11.415], [-1.897, 5.819, 11.402], [-9.721, -2.564, 11.402], [-9.739, 1.6, 11.389], [-5.852, 1.952, 13.347], [-5.81, 6.206, 13.328], [-1.967, 1.935, 13.399], [-1.958, 6.218, 13.398], [-9.665, -2.261, 13.386], [-9.668, 1.996, 13.416], [-5.82, 3.745, 13.312], [-5.802, -0.436, 13.274], [-1.906, 3.737, 13.512], [-1.925, -0.434, 13.309], [-9.749, -0.466, 13.485], [-9.715, 3.779, 13.29], [-7.768, 1.633, 13.201], [-7.752, -2.557, 13.251], [-3.889, 1.637, 13.324], [-3.871, 5.85, 13.25], [-11.626, -2.604, 13.399], [-11.625, 1.648, 13.459], [-7.779, -0.01, 15.183], [-7.687, 4.21, 15.101], [-3.948, 0.004, 15.101], [-3.909, 4.266, 15.173], [0.02, 0.008, 15.063], [-0.064, 4.211, 15.197], [-5.926, 1.581, 15.204], [-5.815, 5.869, 15.168], [-2.002, 1.459, 15.281], [-2.102, 6.03, 15.297], [-9.579, -2.739, 15.264], [-9.457, 1.868, 15.294], [-4.575, -0.286, 17.678], [-4.554, 2.534, 17.611], [-6.806, 1.224, 17.563], [-9.238, -0.283, 17.64], [-11.533, -1.666, 17.622], [-2.2, 1.235, 17.464], [-4.593, 5.397, 17.646], [-6.878, 3.93, 17.668], [-9.236, 2.428, 17.438], [-11.538, 1.156, 17.672], [-2.238, 3.928, 17.642], [-6.854, -1.704, 17.574], [-9.258, -2.984, 17.476], [-11.553, 3.91, 17.662], [-2.214, 6.633, 17.423], [-2.929, -0.282, 19.667], [-2.973, 2.5, 19.722], [-5.292, 1.128, 19.769], [-7.604, -0.264, 19.7], [-9.951, -1.692, 19.745], [-12.27, -3.086, 19.738], [-2.983, 5.37, 19.726], [-5.298, 3.936, 19.763], [-7.657, 2.511, 19.718], [-9.945, 1.14, 19.751], [-12.276, -0.279, 19.772], [-5.313, -1.665, 19.781], [-7.654, 5.362, 19.72], [-9.925, 3.93, 19.683], [-12.29, 2.538, 19.755], [-1.397, -0.27, 21.84], [-1.397, 2.54, 21.84], [-3.722, 1.135, 21.84], [-6.046, -0.27, 21.84], [-8.371, -1.675, 21.84], [-10.696, -3.08, 21.84], [-1.397, 5.35, 21.84], [-3.722, 3.945, 21.84], [-6.046, 2.54, 21.84], [-8.371, 1.135, 21.84], [-10.696, -0.27, 21.84], [-3.722, 6.755, 21.84], [-6.046, 5.35, 21.84], [-8.371, 3.945, 21.84], [-10.696, 2.54, 21.84], [-4.497, -0.27, 24.028], [-4.497, 2.54, 24.028], [-6.821, 1.135, 24.028], [-9.146, -0.27, 24.028], [-11.47, -1.675, 24.028], [-2.172, 1.135, 24.028], [-4.497, 5.35, 24.028], [-6.821, 3.945, 24.028], [-9.146, 2.54, 24.028], [-11.47, 1.135, 24.028], [-2.172, 3.945, 24.028], [-6.821, -1.675, 24.028], [-9.146, -3.08, 24.028], [-11.47, 3.945, 24.028], [-2.172, 6.755, 24.028]]}, "run_times": ["search of a film's placings with PET-MAD (150 atoms): 69 s on 16 vCPUs (AMD EPYC).", "r²SCAN+rVV10 relaxation of a slab, 5 runs (60 to 150 atoms): 50 to 533 s each on 16 vCPUs (AMD EPYC).", "r²SCAN+rVV10 levels of a slab (150 atoms): 88 s on 16 vCPUs (AMD EPYC)."]}